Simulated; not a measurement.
{"formula": "Li4NCl", "space_group": "R-3m", "property": "Seebeck coefficient against doping and temperature", "of": {"carriers": "holes"}, "method": {"name": "Boltzmann equation at a constant relaxation time, on HSE06's bands with spin–orbit coupling, as our own script fitted them to its levels and r²SCAN's", "program": "The DFT code and BoltzTraP2 26.3.1", "known_error": "In our only tests with gaps over 1 eV in r²SCAN, on three oxides and TiCoSb, whose gaps reach 2.2 eV, it fell short of all 14 measured coefficients, typically by a third."}, "notes": ["BoltzTraP2 interpolated the bands from 202 k-points that symmetry leaves distinct, and misses further points near the edges by about 1 meV.", "Each mass is that of one parabolic band with as many holes and the same conductivity or Seebeck coefficient.", "While one sign of carrier conducts, the coefficient depends on how the relaxation time changes with energy, and not on its length. The second set of values has scattering in proportion to the density of states, which in doped crystals missed measurements by more, nearly always falling short, and sometimes had the wrong sign.", "The highest power factor is sought among the dopings of 10¹⁷ to 10²¹ per cm³ that give the coefficient the carriers' own sign, and leave the Fermi level within 0.5 eV of the gap.", "Doping only moves the Fermi level in the static crystal's bands, which is crude at 10²¹ per cm³. Phonon drag and polarons are left out, and whether the crystal can be so doped or so heated isn't calculated.", "The remaining notes are on the crystal's structure and ground state.", "The gap in r²SCAN is typically 20 to 30% too narrow, by our tests."], "caution": "Some of these results are doubtful; see the notes after them.", "structure": {"cell": {"a": 3.625, "c": 19.713}, "sites": [["Li", "6c", 0, 0, 0.0966], ["Li", "6c", 0, 0, 0.3443], ["N", "3a", 0, 0, 0], ["Cl", "3b", 0, 0, 0.5]], "relaxed_in": "r²SCAN", "starting_structure": "a calculated one from the Materials Project"}, "values": {"net_doping_per_cm3": [1e+18, 1e+19, 1e+20, 1e+21], "seebeck_coefficient_microvolt_per_K": {"300 K": [656, 458, 261, 78], "600 K": [719, 521, 323, 129], "900 K": [755, 557, 358, 162]}, "seebeck_coefficient_with_scattering_by_density_of_states_microvolt_per_K": {"300 K": [627, 430, 240, 72], "600 K": [705, 507, 310, 119], "900 K": [740, 542, 344, 148]}, "seebeck_coefficient_by_axis_microvolt_per_K": {"a": {"300 K": [657, 458, 261, 78], "600 K": [719, 521, 323, 129], "900 K": [755, 556, 358, 162]}, "c": {"300 K": [571, 373, 178, 54], "600 K": [670, 472, 279, 140], "900 K": [766, 569, 376, 222]}}, "conductivity_over_relaxation_time_1e18_per_ohm_m_s": {"300 K": [0.02, 0.2, 2.0, 20], "600 K": [0.02, 0.2, 2.0, 19], "900 K": [0.019, 0.19, 1.9, 18]}, "conductivity_over_relaxation_time_by_axis_1e18_per_ohm_m_s": {"a": {"300 K": [0.031, 0.31, 3.0, 30], "600 K": [0.029, 0.29, 2.9, 28], "900 K": [0.028, 0.28, 2.8, 27]}, "c": {"300 K": [0.00022, 0.0022, 0.018, 0.07], "600 K": [0.00012, 0.0012, 0.011, 0.079], "900 K": [0.0001, 0.001, 0.01, 0.094]}}, "fermi_level_below_the_valence_band_top_eV": {"300 K": [-0.13, -0.07, -0.01, 0.1], "600 K": [-0.32, -0.2, -0.07, 0.09], "900 K": [-0.51, -0.34, -0.15, 0.06]}, "conductivity_mass_in_electron_masses": {"300 K": [1.4, 1.4, 1.4, 1.4], "600 K": [1.4, 1.4, 1.4, 1.5], "900 K": [1.5, 1.5, 1.5, 1.6]}, "seebeck_mass_in_electron_masses": {"300 K": [3.5, 3.5, 3.5, 2.7], "600 K": [2.9, 2.9, 2.8, 2.5], "900 K": [2.5, 2.5, 2.5, 2.3]}, "highest_power_factor_over_relaxation_time_1e10_W_per_m_K2_s": {"300 K": 17, "600 K": 34, "900 K": 48}, "doping_at_that_power_factor_per_cm3": {"300 K": 3e+20, "600 K": 6e+20, "900 K": 9e+20}, "seebeck_coefficient_at_that_power_factor_microvolt_per_K": {"300 K": 165, "600 K": 169, "900 K": 172}, "gap_of_these_bands_eV": 2.83}, "ground_state": {"method": "r²SCAN", "program": "dft", "energy_above_hull_meV_per_atom": 0, "magnetic_order": "none"}, "notes_on_the_results": {"notes": ["The bands are r²SCAN's, corrected by a fit to HSE06's own levels at 60 k-points. Near the edges the fit misses a point that is left out of it by about 1 meV, on average.", "The bands have a gap of 2.83 eV, against a gap of 2.26 eV in r²SCAN with spin–orbit coupling.", "Within 0.3 eV of their top, the valence bands have maxima at Γ (one valley, shared by 2 bands).", "The values without an axis are for grains of all orientations side by side. It can conduct under 5% as well along c as it does at best, so the coefficient there is of little use."]}, "run_times": {"this_property": ["r²SCAN+SOC single point with band energies, 3 runs (6 atoms, 196 k-points): from 4 s (bands at 58 k-points) to 11 s (bands at 119 k-points) on 16 vCPUs, summing to 20 s.", "r²SCAN+SOC single point with band energies (6 atoms, 196 k-points, bands at 12 k-points): 6 s on 4 vCPUs (Intel Xeon).", "Gaussian-process model of a hybrid's correction to the bands, 3 runs: 1 s each on 4 vCPUs (AMD EPYC), summing to 3 s.", "HSE06+SOC single point with band energies, 2 runs (6 atoms, 75 k-points, light settings): 20 s (bands at 20 k-points) and 24 s (bands at 28 k-points) on 16 vCPUs.", "BoltzTraP2, band interpolation and Boltzmann transport (6 atoms, 3 bands, 202 irreducible k-points): 5 s on 4 vCPUs (AMD EPYC).", "BoltzTraP2, band interpolation and search for valleys (6 atoms, 3 bands, 202 irreducible k-points): 4 s on 4 vCPUs (AMD EPYC).", "Together these used 18 vCPU-minutes."]}}